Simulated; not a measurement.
{"formula": "CrPt5", "space_group": "P-62m", "property": "magnetic ground state among collinear orders", "method": {"name": "r²SCAN", "program": "dft", "known_error": "On metals of V to Ni other than oxides and halides in our tests, it told rightly whether a magnet has a net moment or is an antiferromagnet in 82 of 96, made strong magnets' net moments 14% too large on average, and gave moments to 13 of 22 that have no magnetic order. Its competing phases and elements may have used any of our builds. Put on one zero, their energies agreed within 0.13 meV per atom in nine of ten, but about one magnetic run in fifty ended in another state."}, "notes": ["The moments are spins alone, and a site's is that within a sphere whose radius is about 0.4 of its atom's shortest bond.", "A label such as Pt1 counts that element's sites, in the structure's order.", "The values with spin–orbit coupling rest on a further run, with no atom moved and the spins started along c. All the others leave it out.", "r²SCAN puts the magnetic metals Cr, Fe and Co too low in energy beside many of their compounds, so one that has been made can seem unstable, most of all where that element is among its competing phases.", "Plain r²SCAN's moments in the antiferromagnetic metals that we tested were about right where the measured ones are large, but 1 to 2 μB too high where those are about 2 μB or less. Plain r²SCAN also gives moments, small or large, to many metals that have no magnetic order."], "caution": "Some of these results are doubtful; see the notes after them.", "structure": {"cell": {"a": 4.755, "c": 4.631}, "sites": [["Cr", "1a", 0, 0, 0], ["Pt", "2c", "1/3", "2/3", 0], ["Pt", "3g", 0.3345, 0, 0.5]], "relaxed_in": "r²SCAN", "starting_structure": "a calculated one from the Alexandria database"}, "values": {"magnetic_order": "antiferromagnetic", "kind_of_order_is_decided_in_this_method": true, "net_moment_μB_per_formula_unit": 0.0, "site_moments_μB": {"Cr": [3.13, -3.13], "Pt1": [0.18, -0.18]}, "with_spin_orbit": {"sizes_of_spin_moments_μB": {"Cr": 3.14, "Pt": {"from": 0.0, "to": 0.15}}}, "without_it_on_the_same_k_points": {"sizes_of_spin_moments_μB": {"Cr": 3.14, "Pt": {"from": 0.0, "to": 0.18}}}, "list_of_orders": [{"order": "the ground state's order (spins opposed in all of the Cr–Cr pairs at 4.64 Å and none at 4.75 Å)", "energy_meV_per_magnetic_atom": -23}, {"order": "parallel spins", "energy_meV_per_magnetic_atom": 0}, {"order": "spins opposed in all of the Cr–Cr pairs at 4.64 Å and 2/3 at 4.75 Å", "energy_meV_per_magnetic_atom": 12.8}, {"order": "spins opposed in none of the Cr–Cr pairs at 4.64 Å and 2/3 at 4.75 Å", "energy_meV_per_magnetic_atom": 29}]}, "ground_state": {"method": "r²SCAN", "program": "dft", "energy_above_hull_meV_per_atom": 91}, "notes_on_the_results": {"notes": ["By their coarse meshes of k-points, the list's energies can be several meV off.", "The crystal lies 91 meV per atom above another structure of this formula, one from Alexandria in space group Cmmm.", "Spins are opposed in all of the Cr–Cr pairs at 4.63 Å and in none at 4.76 Å. The spins form alternating (001) layers, 4.6 Å apart.", "This is the lowest state found from four collinear starts. The list's distances and energies, per Cr, are from rougher runs with fewer k-points, on the structure relaxed from parallel spins. With the two compared states relaxed and with the full k-points, this state lies 27 meV per Cr below parallel spins."]}}